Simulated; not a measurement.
{"formula": "Zr3NbO", "space_group": "Pm-3m", "property": "optical response and colour of a metal", "method": {"name": "r²SCAN", "program": "dft", "known_error": "In our tests on 21 metals, its reflectance near 633 nm missed the measured one by 4 percentage points in the median, but by 19 to 28 in copper, TiN and AuAl₂, and in an earlier test by 38 in VN."}, "notes": ["The spectrum is that of independent particles, without local fields or spin–orbit coupling. The free electrons' damping isn't calculated, but taken as 0.1 eV. The transitions between bands are smeared by 0.1 eV, and their lifetimes, which would smooth peaks and dips, are left out.", "A reflectance is a flat surface's at normal incidence, and the colour is that of its mirror reflection in daylight. They and ε are means over polarisations. The film is free-standing and has that mean ε, and the sunlight is AM1.5G. The sphere is far smaller than the wavelength, and a value for a range is a mean over photon energy. The dip is the lowest clear local minimum from 390 to 750 nm, and its place is only rough.", "The lowest plasmon is taken as the first energy at which ε₁ rises through zero with an ε₂ under 2, or under 5 if that zero is sharp. The strongest peak of energy loss can lie far higher. Over 8 eV ε₁ often grazes zero, so the plasmon can be many eV wide, and another zero could have counted. Its energy hasn't been tested against measurement."], "values": {"unscreened_plasma_energy_of_free_electrons_eV": 4.69, "lowest_plasmon_eV": 8.91, "interband_onset_eV": null, "reflectance_percent": {"450 nm": 58, "550 nm": 58, "633 nm": 60, "650 nm": 60}, "permittivity_at_633_nm": {"ε1": -4.8, "ε2": 23}, "dip_in_reflectance": {"wavelength_nm": 410, "reflectance_percent": 52}, "interband_ε2": {"0.5 eV": 35, "0.75 eV": 50, "1 eV": 55, "1.25 eV": 46, "1.5 eV": 25, "2 eV": 22, "3 eV": 13, "5 eV": 9.4}, "plasmonic_quality_−ε1/ε2_at_633_nm": 0.21, "colour_CIELAB": {"L*": 81, "a*": 2, "b*": 1, "C*": 2}, "sunlight_absorbed_by_an_opaque_piece_percent": 37, "daylight_through_a_10_nm_film_percent": 22, "absorption_of_a_small_sphere_in_water_um2_per_um3": {"400 to 700 nm": 15, "700 to 1350 nm": 4.3}, "mean_interband_ε2_from_800_to_2500_nm": 44}, "structure": {"cell": {"a": 4.487}, "sites": [["Zr", "3c", 0, 0.5, 0.5], ["Nb", "1a", 0, 0, 0], ["O", "1b", 0.5, 0.5, 0.5]], "relaxed_in": "r²SCAN", "starting_structure": "a calculated one from the Alexandria database"}, "ground_state": {"method": "r²SCAN", "program": "dft", "energy_above_hull_meV_per_atom": 96, "magnetic_order": "none"}, "notes_on_the_results": {"notes": ["The mean ε₁ first rises through zero at 0.65 eV, but with an ε₂ of 51 that is too damped to count as a plasmon. The lowest zero that is sharp, or has little loss, is the plasmon at 8.91 eV.", "Up to 8 eV, the mean ε₂ of the transitions between bands has local peaks of 57 at 1.0 eV, 11 at 4.8 eV and 3.9 at 7.6 eV. It is already over 1 at 0.3 eV, the lowest energy that is looked at, so no onset is given. A clear window, in which it stays under 1 just above the plasmon, is looked for only where the plasmon lies under 5 eV.", "The absorption of a small sphere of it in water has no strong, clear peak between 0.5 and 5 eV, but rises to 55 μm² per μm³ by 5 eV. The sphere's plasmon needs ε₁ near −3.5 and a small ε₂."]}, "run_times": {"this_property": ["r²SCAN single point with independent-particle optics (5 atoms, 686 k-points, 48 empty bands): 2.6 min on 4 vCPUs (AMD EPYC)."]}}